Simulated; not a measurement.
{"formula": "Sr2YAlS5", "space_group": "Cmc2_1", "property": "Seebeck coefficient against doping and temperature", "of": {"carriers": "electrons"}, "method": {"name": "Boltzmann equation at a constant relaxation time, on HSE06's bands with spin–orbit coupling, as our own script fitted them to its levels and r²SCAN's", "program": "The DFT code and BoltzTraP2 26.3.1", "known_error": "In our only tests with gaps over 1 eV in r²SCAN, on three oxides and TiCoSb, whose gaps reach 2.2 eV, it fell short of all 14 measured coefficients, typically by a third. Our checks add no k-points between the lines that a note describes, so a value can occasionally be off by several times what they show, above all where many bands cross near an edge, as in a supercell."}, "notes": ["Each mass is that of one parabolic band with as many electrons and the same conductivity or Seebeck coefficient.", "While one sign of carrier conducts, the coefficient depends on how the relaxation time changes with energy, and not on its length. The second set of values has scattering in proportion to the density of states, which in doped crystals missed measurements by more, nearly always falling short, and sometimes had the wrong sign.", "The highest power factor is sought among the dopings of 10¹⁷ to 10²¹ per cm³ that give the coefficient the carriers' own sign, and leave the Fermi level within 0.5 eV of the gap.", "Doping only moves the Fermi level in the static crystal's bands, which is crude at 10²¹ per cm³. Phonon drag and polarons are left out, and whether the crystal can be so doped or so heated isn't calculated.", "The remaining notes are on the crystal's structure and ground state.", "The gap in r²SCAN is typically 20 to 30% too narrow, by our tests."], "caution": "Some of these results are doubtful; see the notes after them.", "values": {"net_doping_per_cm3": [1e+18, 1e+19, 1e+20, 1e+21], "seebeck_coefficient_microvolt_per_K": {"300 K": [-423, -232, -84, null], "600 K": [-519, -323, -145, null], "900 K": [-573, -375, -188, -54]}, "seebeck_coefficient_with_scattering_by_density_of_states_microvolt_per_K": {"300 K": [-372, -183, -46, null], "600 K": [-463, -268, -101, null], "900 K": [-518, -322, -142, -16]}, "seebeck_coefficient_by_axis_microvolt_per_K": {"a": {"300 K": [-426, -234, -87, null], "600 K": [-524, -329, -152, null], "900 K": [-581, -384, -197, -71]}, "b": {"300 K": [-412, -219, -55, null], "600 K": [-482, -284, -94, null], "900 K": [-518, -320, -125, -26]}, "c": {"300 K": [-423, -231, -85, null], "600 K": [-519, -323, -145, null], "900 K": [-570, -373, -184, -14]}}, "conductivity_over_relaxation_time_1e18_per_ohm_m_s": {"300 K": [0.057, 0.56, 5.3, null], "600 K": [0.053, 0.53, 5.0, null], "900 K": [0.05, 0.5, 4.8, 36]}, "conductivity_over_relaxation_time_by_axis_1e18_per_ohm_m_s": {"a": {"300 K": [0.091, 0.9, 8.7, null], "600 K": [0.088, 0.88, 8.6, null], "900 K": [0.085, 0.85, 8.4, 76]}, "b": {"300 K": [0.019, 0.18, 1.4, null], "600 K": [0.015, 0.14, 1.1, null], "900 K": [0.011, 0.11, 0.87, 2.1]}, "c": {"300 K": [0.061, 0.6, 5.7, null], "600 K": [0.057, 0.57, 5.4, null], "900 K": [0.054, 0.54, 5.1, 30]}}, "fermi_level_above_the_conduction_band_bottom_eV": {"300 K": [-0.06, 0.01, 0.12, null], "600 K": [-0.18, -0.06, 0.1, null], "900 K": [-0.32, -0.14, 0.07, 0.5]}, "conductivity_mass_in_electron_masses": {"300 K": [0.5, 0.5, 0.53, null], "600 K": [0.53, 0.53, 0.56, null], "900 K": [0.56, 0.56, 0.59, 0.78]}, "seebeck_mass_in_electron_masses": {"300 K": [0.58, 0.58, 0.63, null], "600 K": [0.61, 0.61, 0.63, null], "900 K": [0.62, 0.62, 0.62, 0.61]}, "highest_power_factor_over_relaxation_time_1e10_W_per_m_K2_s": {"300 K": 3.9, "600 K": 11, "900 K": 18}, "doping_at_that_power_factor_per_cm3": {"300 K": 5e+19, "600 K": 1e+20, "900 K": 2e+20}, "seebeck_coefficient_at_that_power_factor_microvolt_per_K": {"300 K": -117, "600 K": -140, "900 K": -152}, "gap_of_these_bands_eV": 3.11}, "structure": {"cell": {"a": 3.943, "b": 17.657, "c": 12.423}, "sites": [["Sr", "4a", 0, 0.1146, 0], ["Sr", "4a", 0, 0.1262, 0.3548], ["Y", "4a", 0, 0.2066, 0.6523], ["Al", "4a", 0, 0.4437, 0.253], ["S", "4a", 0, 0.0427, 0.6549], ["S", "4a", 0, 0.2935, 0.0056], ["S", "4a", 0, 0.3196, 0.3066], ["S", "4a", 0, 0.3547, 0.6745], ["S", "4a", 0, 0.4975, 0.9086]], "relaxed_in": "r²SCAN", "starting_structure": "a calculated one from the Alexandria database"}, "ground_state": {"method": "r²SCAN", "program": "dft", "energy_above_hull_meV_per_atom": 20, "magnetic_order": "none"}, "notes_on_the_results": {"notes": ["The bands are r²SCAN's, corrected by a fit to HSE06's own levels at 36 k-points. Near the edges the fit misses a point that is left out of it by about 2 meV, on average.", "The bands have a gap of 3.11 eV, against a gap of 2.56 eV in r²SCAN with spin–orbit coupling.", "The sums count the calculated bands' states within 1.2 eV of the band edges, with BoltzTraP2's limit on the Fermi function's argument (fd._FD_XMAX) set to 60. For the second set, our script finds the mean squared velocity at each energy in bins of 0.005 meV, on up to eight randomly shifted k-meshes.", "BoltzTraP2 interpolated the bands from 259 k-points that symmetry leaves distinct, and misses further points near the edges by about 1 meV. The crystal's lattice planes lie up to 12.4 Å apart, so each k-point near a band edge was put on a line of 12 across the zone, at right angles to those planes. As a check, the sums were repeated with lines of half as many, and with a Fourier series that is smoother from one line to the next, each time with other random shifts. That changes the given tables of Seebeck coefficients and conductivities by 4% or less, with a coefficient's size taken as at least 86 μV/K and at most 500.", "A null Seebeck coefficient at one doping is where the Fermi level would lie over 0.5 eV beyond the gap, which wasn't calculated.", "The values without an axis are for grains of all orientations side by side. It can conduct under 5% as well along b as it does at best, so the coefficient there is of little use."]}, "run_times": {"this_property": ["r²SCAN+SOC single point with band energies, 4 runs (18 atoms, 24 k-points): from 15 s (bands at 6 k-points) to 69 s (bands at 82 k-points) on 16 vCPUs, summing to 3.0 min.", "Gaussian-process model of a hybrid's correction to the bands, 3 runs: 2 s each on 4 vCPUs (AMD EPYC), summing to 6 s.", "HSE06+SOC single point with band energies, 2 runs (18 atoms, 10 k-points, light settings): 6.3 min (bands at 12 k-points) and 12 min (bands at 18 k-points) on 16 vCPUs (Intel Xeon).", "r²SCAN+SOC single point with band energies, 2 runs (18 atoms, 24 k-points, bands at 75 k-points): 2.8 to 3.5 min each on 16 vCPUs (Intel Xeon).", "BoltzTraP2, band interpolation and Boltzmann transport, 3 runs (18 atoms, 36 bands): from 25 s (259 irreducible k-points) to 36 s (190 irreducible k-points) on 4 vCPUs (AMD EPYC), summing to 87 s.", "Together these used 7.4 vCPU-hours."]}}